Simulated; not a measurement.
{"formula": "Tl2Te3", "space_group": "Cc", "property": "relaxed structure and ground state", "method": {"name": "PBEsol", "program": "dft", "in_general": "The crystal is relaxed with density functional theory in a plane-wave PAW code, using PBEsol, a GGA functional, with spin. DFT starts from a learned potential's guess (PET-MAD or PET-OMat) where that lies near the starting structure, and from the starting structure too where the guess goes far. A few collinear magnetic orders are tried wherever a moment survives, and the relaxation keeps the starting symmetry unless such an order lowers it. All this is at 0 K, for perfectly ordered crystals, without zero-point energy, spin–orbit coupling, a Hubbard U or long-range dispersion forces.", "caveats": ["Spin–orbit coupling, which is left out, may narrow or close this gap. In our tests on 202 insulators with thallium, pooled over methods from PBE and r²SCAN to hybrids and G₀W₀, it took 0.15 eV off the gap in the median, and up to 1.0."]}, "values": {"volume_Å3_per_atom": 33.38, "density_g_per_cm3": 7.88, "formation_energy_eV_per_atom": -0.116, "band_gap_eV": 0.2, "least_direct_gap_eV": 0.54, "magnetic_order": "none"}, "structure": {"cell": {"a": 11.781, "b": 6.624, "c": 10.128, "beta": 122.37}, "sites": [["Tl", "4a", 0, 0.0085, 0], ["Tl", "4a", 0.0748, 0.4183, 0.7423], ["Te", "4a", 0.2651, 0.2311, 0.5191], ["Te", "4a", 0.2842, 0.347, 0.1396], ["Te", "4a", 0.3279, 0.05, 0.8087]], "relaxed_in": "PBEsol", "starting_structure": "a calculated one from the Materials Project", "before_relaxation": {"space_group": "Cc", "cell": {"a": 12.097, "b": 6.817, "c": 10.457, "beta": 122.33}, "sites": [["Tl", "4a", 0, 0.005, 0], ["Tl", "4a", 0.0784, 0.4161, 0.7489], ["Te", "4a", 0.2714, 0.2302, 0.5261], ["Te", "4a", 0.2907, 0.3603, 0.1401], ["Te", "4a", 0.3293, 0.0441, 0.7971]]}}, "notes_on_the_results": {"notes": ["Relaxed Tl₂Te₃: space group Cc, 10 atoms in the primitive cell, 33.38 Å³ per atom, 7.88 g/cm³", "Neighbours: Tl1 has 7 Te at 3.28 to 3.67 Å and 1 Tl at 3.53 Å [1 more Te at 4.07 Å]. Tl2 has 8 Te at 3.40 to 3.76 Å and 1 Tl at 3.53 Å [1 more Te at 4.14 Å]. Te1 has 3 Te (1 at 2.87, 1 at 3.01 and 1 at 3.20 Å) and 4 Tl at 3.35 to 3.73 Å. Te2 has 2 Te at 3.01 and 3.03 Å and 6 Tl at 3.28 to 3.67 Å. Te3 has 3 Te (1 at 2.87, 1 at 3.03 and 1 at 3.20 Å) and 5 Tl at 3.43 to 3.76 Å.", "DFT ends in this structure both from the starting structure and from a learned potential's guess.", "Formation energy: −0.116 eV per atom, from hcp Tl (space group P6_3/mmc) and trigonal Te (space group P3_121).", "Magnetism: no moments survive from a start with parallel spins.", "Band gap (PBEsol): 0.20 eV, indirect, from a point near k = (0.45, 0, −0.58) to a point near k = (0, 0.43, 0). The least direct gap is 0.54 eV, at a point near k = (0.17, 0.54, −0.04). Spin–orbit coupling, which is left out, may narrow or close this gap. In our tests on 202 insulators with thallium, pooled over methods from PBE and r²SCAN to hybrids and G₀W₀, it took 0.15 eV off the gap in the median, and up to 1.0. Here k is in the reciprocal axes of the conventional cell."]}, "run_times": {"this_calculation": ["PBEsol single point, 2 runs (10 atoms, spin-polarised): 13 s (30 k-points) and 13 s (36 k-points) on 4 vCPUs (AMD EPYC).", "PBEsol relaxation, 3 runs (10 atoms): from 14 s (36 k-points, 6 steps) to 51 s (63 k-points, 12 steps) on 4 vCPUs (AMD EPYC), summing to 87 s.", "PBEsol relaxation (10 atoms, 120 k-points, 6 steps): 11 s on 16 vCPUs (AMD EPYC).", "PBEsol single point with band energies (10 atoms, 72 k-points, bands at 115 k-points): 17 s on 16 vCPUs (AMD EPYC).", "PBEsol single point with band energies, 2 runs (10 atoms, 72 k-points): 17 s (bands at 42 k-points) and 21 s (bands at 56 k-points) on 4 vCPUs (AMD EPYC).", "Together these used 18 vCPU-minutes."]}}